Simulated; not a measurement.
{"material": "amorphous B₂O₃ on monolayer MoS₂", "family": "amorphous insulators on monolayer channels", "design": {"channel": "MoS2", "host": "B", "guest": null, "share": 0.4, "nitrogen": 0}, "what": "one periodic stack of amorphous B₂O₃ and monolayer MoS₂, with two interfaces", "formula": "Mo12B58H8O91S24", "method": "A stack is periodic, with one perfect trigonal prismatic sheet of 12 formula units between the two faces of a film of the insulator. The film was melted and quenched alone by the learned potential PET-MAD, with every mass set to 25 u, and four hydrogens on each face, which extra anions balance (two H₂O in an oxide). Restraints kept it within 21 Å, the anions apart, and each hydrogen on an anion near its face. That potential, with D3's dispersion, laid the sheet on the film and set the stack's height. Then r²SCAN+rVV10 relaxed its atoms for up to about eight steps at Γ, and r²SCAN at one other k-point lined up the sheet and the film's middle by the potentials at their atoms. The insulator's edges are medians over 6 cells of the glass alone, which PET-MAD quenched and r²SCAN relaxed. They are from PBE0 with 1/ε∞ of exact exchange, in one snapshot of PET-MAD's zero-point and 300 K vibrations. The sheet is cut from the 2H crystal, as r²SCAN+rVV10 relaxes that. Its edges are the free sheet's in HSE06, each moved as spin–orbit coupling moves r²SCAN's. The code is our DFT code, but for the crystal, the spin–orbit shifts and the glass's ε∞, which are VASP's.", "check_against_measurements": {"summary": "This method failed its check, against 20 barriers for holes by photoemission on MoS₂ and WS₂ of one or more layers. A change of insulator was 1.31 eV off (root mean square), where 0.5 was allowed and predicting no change gives 1.28. The values were 1.0 eV off, and the worst, one each of TiO₂ and ZnO, 2.5 eV. Three changes of channel on silica were 0.95 eV off, against 0.57. Six conduction edges by internal photoemission were from 0.4 eV too low to 1.4 eV too high. These figures are from before hydrogen was tethered to the anions in the melt. The channel's gap, which the barrier for electrons subtracts, is unchecked, as are the density, the permittivity and the bonds.", "properties": {}}, "caveats": ["The barriers rest on the dipoles of the film's faces, which the potential and the assumed amount of hydrogen set, and the standard errors leave that out. The potential feels no long-range field, and nothing keeps a film unpolarised. So a stack's barriers are for the film's middle, between faces whose own can differ by 2 eV. An insulator that is grown on a sheet may meet it quite differently, and its screening of the sheet's gap isn't included.", "A stack has a gap if r²SCAN gives it over 0.3 eV at its one k-point. The others are averaged in, and the mean is unsound if they are the majority.", "By our own rule, a cell is partly crystallised if its cations' strongest Bragg peak is over half a perfect crystal's. Glassy ones have 0.15 to 0.4 of it, and some lie between.", "The hybrid's gaps of these glasses can miss those of real films by about 2 eV either way. Silica's is 9.9 eV against a measured 8.9 (Afanas'ev and Stesmans, 2000).", "The quick quench leaves defects in some films, such as molecules of water, or silicon with under four anions."], "this_stack": {"electron_barrier_ev": 4.217, "hole_barrier_ev": 4.078, "r2scan_gap_at_one_k_point_ev": 2.129}, "mean_of_all_stacks": {"electron_barrier_ev": 4.066, "hole_barrier_ev": 4.229, "percent_with_a_gap": 93.75}, "partly_crystallised": false, "strongest_bragg_peak_of_the_cations": 0.187, "closest_pair_across_without_hydrogen": {"atoms": "S–B", "angstrom": 3.08}, "hydrogens_on_no_anion": 0, "oxygens_with_two_or_more_hydrogens": 3, "quench_ps": 14.4, "structure_from_learned_potential": {"lattice_angstrom": [[11.0, 0.0, 0.0], [-5.5, 9.526, 0.0], [0.0, 0.0, 27.265]], "sites_fractional": [["Mo", 0.1632, 0.6624, 0.049], ["S", 0.8305, 0.3289, 0.9917], ["S", 0.8291, 0.3281, 0.1057], ["Mo", 0.3287, 0.9942, 0.0483], ["S", 0.9967, 0.6612, 0.9918], ["S", 0.996, 0.6623, 0.1059], ["Mo", 0.1623, 0.1616, 0.0485], ["S", 0.8283, 0.828, 0.9919], ["S", 0.8294, 0.8293, 0.1058], ["Mo", 0.3296, 0.496, 0.0489], ["S", 0.996, 0.1622, 0.9915], ["S", 0.9956, 0.1614, 0.1055], ["Mo", 0.4964, 0.8287, 0.0485], ["S", 0.1631, 0.4965, 0.9921], ["S", 0.1629, 0.496, 0.106], ["Mo", 0.4963, 0.3294, 0.0486], ["S", 0.1621, 0.9949, 0.9914], ["S", 0.1623, 0.9949, 0.1054], ["Mo", 0.6624, 0.6622, 0.0491], ["S", 0.3297, 0.3292, 0.9917], ["S", 0.3291, 0.3287, 0.1056], ["Mo", 0.8288, 0.9948, 0.0484], ["S", 0.4962, 0.6615, 0.9919], ["S", 0.4963, 0.6631, 0.1059], ["Mo", 0.6634, 0.1609, 0.0482], ["S", 0.3292, 0.8278, 0.9916], ["S", 0.3304, 0.8297, 0.1056], ["Mo", 0.8297, 0.4952, 0.0487], ["S", 0.4963, 0.1623, 0.9915], ["S", 0.4959, 0.1616, 0.1047], ["Mo", 0.9954, 0.828, 0.0485], ["S", 0.6629, 0.4963, 0.992], ["S", 0.6628, 0.4956, 0.1058], ["Mo", 0.9965, 0.3288, 0.0488], ["S", 0.6628, 0.9945, 0.9911], ["S", 0.6631, 0.9945, 0.1052], ["B", 0.0851, 0.3133, 0.427], ["O", 0.7415, 0.1644, 0.2787], ["O", 0.0996, 0.8433, 0.4679], ["O", 0.4161, 0.8564, 0.8649], ["B", 0.1376, 0.4575, 0.3106], ["O", 0.1906, 0.5092, 0.7592], ["O", 0.832, 0.6983, 0.3021], ["O", 0.8392, 0.7671, 0.5956], ["O", 0.9634, 0.7921, 0.8912], ["O", 0.9478, 0.3086, 0.6135], ["B", 0.501, 0.268, 0.6794], ["B", 0.3206, 0.2441, 0.4318], ["B", 0.352, 0.5486, 0.6666], ["O", 0.1777, 0.3244, 0.5165], ["O", 0.6302, 0.6475, 0.5189], ["B", 0.8462, 0.7951, 0.8758], ["O", 0.3267, 0.4566, 0.7051], ["O", 0.7094, 0.1457, 0.4418], ["O", 0.1948, 0.8415, 0.8779], ["B", 0.5725, 0.9146, 0.352], ["O", 0.6328, 0.1141, 0.202], ["O", 0.5607, 0.4513, 0.7713], ["O", 0.8652, 0.4523, 0.5311], ["B", 0.2369, 0.6125, 0.5984], ["O", 0.3787, 0.3825, 0.4179], ["B", 0.9762, 0.087, 0.3896], ["O", 0.0078, 0.5934, 0.4673], ["B", 0.9285, 0.311, 0.7129], ["O", 0.5252, 0.8583, 0.3962], ["O", 0.8189, 0.3048, 0.3516], ["B", 0.2581, 0.1194, 0.694], ["O", 0.4962, 0.5094, 0.8472], ["O", 0.1039, 0.3191, 0.3111], ["O", 0.8657, 0.5387, 0.3452], ["O", 0.5167, 0.1349, 0.2746], ["O", 0.7265, 0.0379, 0.7413], ["O", 0.4276, 0.6097, 0.3976], ["O", 0.6183, 0.3913, 0.6925], ["B", 0.5067, 0.4147, 0.8167], ["B", 0.9257, 0.6741, 0.3273], ["B", 0.8231, 0.1373, 0.7731], ["O", 0.6377, 0.0684, 0.3574], ["O", 0.4865, 0.1989, 0.6365], ["B", 0.0868, 0.7243, 0.448], ["B", 0.0331, 0.2788, 0.6417], ["O", 0.1995, 0.3739, 0.8893], ["B", 0.8098, 0.957, 0.8235], ["O", 0.4589, 0.2822, 0.8348], ["O", 0.338, 0.3887, 0.2863], ["O", 0.7336, 0.7617, 0.6731], ["B", 0.3583, 0.0583, 0.3915], ["B", 0.8201, 0.7356, 0.6444], ["O", 0.8725, 0.3739, 0.6857], ["B", 0.6998, 0.5749, 0.5227], ["B", 0.5996, 0.7652, 0.2853], ["O", 0.3348, 0.148, 0.2142], ["O", 0.2879, 0.9448, 0.3612], ["O", 0.2352, 0.1131, 0.8022], ["O", 0.9762, 0.0068, 0.3517], ["O", 0.3907, 0.2109, 0.7122], ["O", 0.5652, 0.856, 0.3088], ["B", 0.2562, 0.4518, 0.5401], ["O", 0.1993, 0.1479, 0.5584], ["O", 0.8008, 0.5995, 0.4878], ["O", 0.9709, 0.8931, 0.5259], ["O", 0.7199, 0.6734, 0.8754], ["B", 0.4372, 0.7496, 0.8509], ["O", 0.9569, 0.2888, 0.4432], ["B", 0.2255, 0.2285, 0.5179], ["B", 0.3732, 0.5284, 0.2883], ["O", 0.313, 0.1507, 0.3968], ["O", 0.8636, 0.922, 0.8619], ["B", 0.5995, 0.7307, 0.6813], ["B", 0.1033, 0.1351, 0.5935], ["B", 0.0652, 0.8031, 0.8598], ["O", 0.3686, 0.6573, 0.8138], ["O", 0.2453, 0.5417, 0.6405], ["O", 0.2189, 0.3116, 0.775], ["B", 0.9019, 0.6465, 0.7126], ["O", 0.5074, 0.6275, 0.2774], ["B", 0.7718, 0.4372, 0.5672], ["O", 0.0616, 0.7798, 0.3321], ["B", 0.5065, 0.6299, 0.5361], ["O", 0.2028, 0.7189, 0.7899], ["B", 0.2045, 0.1824, 0.7661], ["B", 0.6042, 0.097, 0.4094], ["B", 0.9101, 0.4455, 0.3393], ["B", 0.2523, 0.6279, 0.7866], ["O", 0.6766, 0.4819, 0.5602], ["O", 0.3414, 0.8441, 0.5239], ["O", 0.7188, 0.8571, 0.7908], ["B", 0.3575, 0.1465, 0.8258], ["O", 0.8489, 0.0575, 0.409], ["O", 0.0269, 0.7698, 0.8115], ["B", 0.934, 0.8904, 0.5741], ["O", 0.8542, 0.0963, 0.8166], ["B", 0.0425, 0.0304, 0.307], ["B", 0.8906, 0.548, 0.4951], ["O", 0.7654, 0.4304, 0.8895], ["O", 0.3951, 0.7271, 0.4641], ["O", 0.7877, 0.5742, 0.7421], ["B", 0.2047, 0.285, 0.2986], ["O", 0.386, 0.0447, 0.8414], ["B", 0.2712, 0.8504, 0.5687], ["B", 0.7377, 0.1854, 0.3268], ["B", 0.6534, 0.4684, 0.7346], ["O", 0.7335, 0.8259, 0.2683], ["B", 0.3283, 0.9108, 0.8588], ["O", 0.4819, 0.0896, 0.4154], ["B", 0.585, 0.6421, 0.8637], ["B", 0.8681, 0.3579, 0.6353], ["B", 0.8484, 0.817, 0.2806], ["O", 0.1977, 0.4442, 0.4231], ["B", 0.6746, 0.8973, 0.7496], ["O", 0.5423, 0.7369, 0.8739], ["B", 0.1667, 0.8178, 0.3664], ["O", 0.5768, 0.7997, 0.7191], ["O", 0.1348, 0.8353, 0.5557], ["B", 0.0843, 0.7226, 0.777], ["O", 0.248, 0.7371, 0.603], ["O", 0.0192, 0.274, 0.6921], ["B", 0.4461, 0.7289, 0.4201], ["O", 0.0324, 0.6886, 0.7312], ["O", 0.8965, 0.6836, 0.6654], ["O", 0.8891, 0.2745, 0.7607], ["O", 0.2711, 0.5616, 0.2988], ["O", 0.2025, 0.5324, 0.5554], ["B", 0.4083, 0.7766, 0.5122], ["O", 0.1514, 0.1102, 0.7227], ["O", 0.9788, 0.9325, 0.2715], ["B", 0.8404, 0.1639, 0.4327], ["O", 0.9831, 0.0111, 0.6014], ["O", 0.3976, 0.4951, 0.543], ["O", 0.4882, 0.7436, 0.5426], ["O", 0.7789, 0.3866, 0.6114], ["O", 0.4903, 0.6357, 0.6538], ["B", 0.243, 0.4229, 0.7451], ["O", 0.3616, 0.9865, 0.592], ["B", 0.6238, 0.135, 0.2504], ["O", 0.0949, 0.2029, 0.4061], ["O", 0.1684, 0.148, 0.2954], ["B", 0.0736, 0.8579, 0.5173], ["O", 0.1497, 0.73, 0.4038], ["O", 0.0413, 0.4949, 0.3211], ["O", 0.2829, 0.1988, 0.4786], ["O", 0.1273, 0.2497, 0.6202], ["B", 0.3614, 0.0737, 0.6249], ["B", 0.3342, 0.4764, 0.4144], ["O", 0.2405, 0.0493, 0.6515], ["H", 0.4403, 0.1287, 0.2539], ["H", 0.3722, 0.248, 0.2165], ["H", 0.2477, 0.1091, 0.2323], ["H", 0.5529, 0.101, 0.1832], ["H", 0.2917, 0.4135, 0.8749], ["H", 0.7519, 0.5101, 0.8852], ["H", 0.1365, 0.3238, 0.8628], ["H", 0.6782, 0.3508, 0.8791]]}, "structure_after_r2scan": {"lattice_angstrom": [[11.0, 0.0, 0.0], [-5.5, 9.526, 0.0], [0.0, 0.0, 27.265]], "sites_fractional": [["Mo", 0.0912, 0.5681, 0.0476], ["S", 0.7584, 0.2349, 0.9899], ["S", 0.7577, 0.2351, 0.1046], ["Mo", 0.2574, 0.901, 0.0473], ["S", 0.9251, 0.5686, 0.9901], ["S", 0.9242, 0.5676, 0.1047], ["Mo", 0.0909, 0.0678, 0.0479], ["S", 0.7579, 0.7356, 0.9911], ["S", 0.7578, 0.7347, 0.1051], ["Mo", 0.2576, 0.4014, 0.0478], ["S", 0.9246, 0.0682, 0.9905], ["S", 0.9245, 0.0686, 0.1052], ["Mo", 0.4248, 0.735, 0.0474], ["S", 0.0911, 0.4014, 0.9904], ["S", 0.091, 0.4017, 0.105], ["Mo", 0.4247, 0.2351, 0.0473], ["S", 0.091, 0.9019, 0.9905], ["S", 0.0909, 0.9006, 0.1049], ["Mo", 0.5908, 0.5679, 0.0478], ["S", 0.2571, 0.2346, 0.9904], ["S", 0.2582, 0.2347, 0.105], ["Mo", 0.7578, 0.902, 0.048], ["S", 0.424, 0.5673, 0.9904], ["S", 0.4245, 0.5685, 0.105], ["Mo", 0.5916, 0.0682, 0.0473], ["S", 0.2579, 0.7342, 0.9901], ["S", 0.2581, 0.7351, 0.1047], ["Mo", 0.758, 0.4015, 0.0471], ["S", 0.4244, 0.068, 0.9899], ["S", 0.4243, 0.0678, 0.104], ["Mo", 0.9248, 0.7348, 0.0477], ["S", 0.591, 0.4018, 0.99], ["S", 0.5915, 0.4011, 0.1047], ["Mo", 0.9246, 0.2351, 0.0477], ["S", 0.5918, 0.9015, 0.9901], ["S", 0.5908, 0.9017, 0.1049], ["B", 0.1168, 0.3732, 0.4245], ["O", 0.7093, 0.2052, 0.273], ["O", 0.1569, 0.8848, 0.4682], ["O", 0.3933, 0.8332, 0.8692], ["B", 0.169, 0.5104, 0.3032], ["O", 0.2011, 0.5031, 0.7576], ["O", 0.861, 0.7541, 0.3015], ["O", 0.9051, 0.813, 0.5929], ["O", 0.937, 0.7534, 0.8916], ["O", 0.9793, 0.3414, 0.6176], ["B", 0.5215, 0.2784, 0.6864], ["B", 0.3464, 0.2914, 0.4265], ["B", 0.3767, 0.5602, 0.6671], ["O", 0.2148, 0.3711, 0.5129], ["O", 0.6792, 0.6876, 0.5253], ["B", 0.8209, 0.7628, 0.8802], ["O", 0.3483, 0.464, 0.7041], ["O", 0.7408, 0.2177, 0.4363], ["O", 0.1778, 0.8319, 0.8803], ["B", 0.5943, 0.9676, 0.3529], ["O", 0.555, 0.0666, 0.2107], ["O", 0.577, 0.4636, 0.7797], ["O", 0.9221, 0.5036, 0.5444], ["B", 0.2747, 0.6473, 0.6022], ["O", 0.4044, 0.4293, 0.4113], ["B", 0.0047, 0.1505, 0.3848], ["O", 0.0621, 0.6362, 0.4778], ["B", 0.9461, 0.2996, 0.7167], ["O", 0.557, 0.9116, 0.3977], ["O", 0.8466, 0.348, 0.3403], ["B", 0.2785, 0.12, 0.6952], ["O", 0.468, 0.4834, 0.8509], ["O", 0.1391, 0.3738, 0.3065], ["O", 0.8894, 0.5809, 0.3373], ["O", 0.4757, 0.1518, 0.2786], ["O", 0.7564, 0.0198, 0.7415], ["O", 0.4594, 0.6613, 0.3919], ["O", 0.632, 0.4039, 0.7002], ["B", 0.5012, 0.4038, 0.8204], ["B", 0.9506, 0.7211, 0.3251], ["B", 0.8402, 0.1175, 0.7763], ["O", 0.6502, 0.1205, 0.3556], ["O", 0.5193, 0.2181, 0.6428], ["B", 0.1279, 0.7571, 0.4513], ["B", 0.0663, 0.3084, 0.643], ["O", 0.1737, 0.4679, 0.8705], ["B", 0.7981, 0.9353, 0.8312], ["O", 0.4625, 0.2691, 0.8341], ["O", 0.378, 0.4478, 0.2878], ["O", 0.7569, 0.7964, 0.6584], ["B", 0.3761, 0.0999, 0.3925], ["B", 0.8572, 0.7723, 0.6398], ["O", 0.8738, 0.3519, 0.6928], ["B", 0.7519, 0.6187, 0.5308], ["B", 0.6309, 0.8248, 0.2868], ["O", 0.2632, 0.0464, 0.2135], ["O", 0.3086, 0.9737, 0.3693], ["O", 0.2342, 0.1059, 0.8039], ["O", 0.0068, 0.0675, 0.3483], ["O", 0.4069, 0.2106, 0.7171], ["O", 0.5865, 0.9084, 0.3099], ["B", 0.2973, 0.4944, 0.5387], ["O", 0.2453, 0.2009, 0.5557], ["O", 0.8562, 0.6439, 0.4973], ["O", 0.0299, 0.9437, 0.5235], ["O", 0.693, 0.6429, 0.8785], ["B", 0.4254, 0.7365, 0.8522], ["O", 0.9888, 0.3541, 0.4385], ["B", 0.2638, 0.2764, 0.5142], ["B", 0.4089, 0.5858, 0.2862], ["O", 0.3288, 0.1918, 0.3921], ["O", 0.8408, 0.8943, 0.8712], ["B", 0.6245, 0.7371, 0.6763], ["B", 0.1472, 0.1841, 0.5907], ["B", 0.0475, 0.7821, 0.8612], ["O", 0.3828, 0.6698, 0.8078], ["O", 0.2752, 0.5754, 0.645], ["O", 0.237, 0.31, 0.7721], ["B", 0.9066, 0.6636, 0.7127], ["O", 0.544, 0.6876, 0.2767], ["B", 0.818, 0.4792, 0.5774], ["O", 0.0848, 0.8257, 0.3344], ["B", 0.5516, 0.6676, 0.5386], ["O", 0.183, 0.6892, 0.7951], ["B", 0.2149, 0.1775, 0.7657], ["B", 0.6283, 0.1588, 0.407], ["B", 0.9357, 0.4901, 0.329], ["B", 0.2529, 0.6181, 0.7867], ["O", 0.7251, 0.5262, 0.5687], ["O", 0.3822, 0.8726, 0.5237], ["O", 0.7091, 0.837, 0.7977], ["B", 0.3554, 0.1345, 0.8276], ["O", 0.876, 0.1277, 0.4005], ["O", 0.0163, 0.7553, 0.8122], ["B", 0.9887, 0.9387, 0.5714], ["O", 0.8514, 0.0758, 0.8227], ["B", 0.0795, 0.0896, 0.305], ["B", 0.9471, 0.5941, 0.5066], ["O", 0.7628, 0.4077, 0.8845], ["O", 0.4565, 0.7639, 0.4663], ["O", 0.7874, 0.6108, 0.7406], ["B", 0.2437, 0.3417, 0.2968], ["O", 0.3771, 0.0295, 0.8447], ["B", 0.317, 0.8853, 0.5694], ["B", 0.7403, 0.2318, 0.32], ["B", 0.6622, 0.4881, 0.7403], ["O", 0.7692, 0.894, 0.2736], ["B", 0.3126, 0.8948, 0.8623], ["O", 0.5044, 0.1448, 0.4158], ["B", 0.5582, 0.6155, 0.8679], ["B", 0.888, 0.3702, 0.6427], ["B", 0.8811, 0.8762, 0.282], ["O", 0.2327, 0.5021, 0.4208], ["B", 0.6886, 0.8789, 0.7524], ["O", 0.5173, 0.7113, 0.879], ["B", 0.1842, 0.849, 0.3696], ["O", 0.5997, 0.7808, 0.7203], ["O", 0.1849, 0.879, 0.5565], ["B", 0.0733, 0.7032, 0.7794], ["O", 0.2899, 0.7739, 0.605], ["O", 0.0494, 0.2862, 0.6928], ["B", 0.488, 0.7776, 0.4192], ["O", 0.0265, 0.6749, 0.7325], ["O", 0.9176, 0.711, 0.6659], ["O", 0.9145, 0.2545, 0.7642], ["O", 0.3024, 0.6161, 0.2921], ["O", 0.2459, 0.5706, 0.5587], ["B", 0.4569, 0.8124, 0.5143], ["O", 0.1663, 0.1033, 0.7219], ["O", 0.0147, 0.9866, 0.2704], ["B", 0.8702, 0.2332, 0.4261], ["O", 0.027, 0.0592, 0.5975], ["O", 0.4383, 0.5335, 0.539], ["O", 0.534, 0.7813, 0.5465], ["O", 0.8082, 0.4152, 0.6207], ["O", 0.5141, 0.6358, 0.6508], ["B", 0.2586, 0.4224, 0.7431], ["O", 0.4127, 0.0207, 0.5915], ["B", 0.5729, 0.1374, 0.253], ["O", 0.1233, 0.2601, 0.4043], ["O", 0.2064, 0.2045, 0.2943], ["B", 0.1294, 0.9039, 0.517], ["O", 0.158, 0.7465, 0.4028], ["O", 0.0675, 0.5437, 0.3105], ["O", 0.3194, 0.2488, 0.4739], ["O", 0.1682, 0.2947, 0.6188], ["B", 0.4, 0.0951, 0.627], ["B", 0.3659, 0.5281, 0.4095], ["O", 0.2726, 0.0603, 0.651], ["H", 0.3866, 0.1162, 0.2609], ["H", 0.2701, 0.1179, 0.1912], ["H", 0.1692, 0.0055, 0.2269], ["H", 0.4635, 0.0321, 0.196], ["H", 0.228, 0.4249, 0.8608], ["H", 0.7475, 0.4869, 0.8859], ["H", 0.0774, 0.3931, 0.8681], ["H", 0.6727, 0.3301, 0.8752]]}, "definitions": "The barrier for holes is the channel's valence edge less the insulator's, and that for electrons is the insulator's conduction edge less the channel's. By our own rule, the glass's valence edge passes over one filled level for every 20 anions, which in oxides usually puts it 0.2 to 0.7 eV under the highest, and with nitrogen can put it further. Its conduction edge passes over up to as many empty levels that are spread over fewer than ten atoms.", "run_times": ["r²SCAN and HSE06 on the channel in our DFT code, 2 runs (3 to 12 atoms): 8 to 30 s each on 16 vCPUs (AMD EPYC, Intel Xeon).", "melt, quench and vibrations of the glass with PET-MAD, 6 runs (130 atoms): 1,594 to 1,760 s each on 4 vCPUs (Intel Xeon).", "r²SCAN relaxation of the glass in our DFT code, 6 runs (130 atoms): 505 to 1,236 s each on 16 vCPUs (AMD EPYC, Intel Xeon).", "levels of the glass in our DFT code, once with HSE06 and twice with dielectric-dependent PBE0, 6 runs (130 atoms): 222 to 370 s each on 16 vCPUs (AMD EPYC, Intel Xeon).", "melt and quench of the film with PET-MAD, 16 runs (157 atoms): 2,784 to 7,481 s each on 4 vCPUs (AMD EPYC).", "relaxation of the sheet on the film with PET-MAD and D3, 16 runs (193 atoms): 458 to 1,107 s each on 4 vCPUs (AMD EPYC, Intel Xeon).", "r²SCAN+rVV10 relaxation of the stack in our DFT code, 16 runs (193 atoms): 52 to 157 s each on 16 vCPUs (AMD EPYC, Intel Xeon)."]}